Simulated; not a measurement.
{"series": "Capture at the levels of Pd_Si in α-quartz SiO₂", "what_changes": "the charge", "about": "These values are gathered from the members' own records, and the series may have further members that aren't given here. A pair of members is compared in the methods that have both. The methods disagree on it if two put it in opposite orders, each by more than any stated margin, and it's otherwise too close to tell if one is within that margin. Signs are counted likewise. A percentage is null where the mean size is within the margin. Agreement between methods doesn't show that they're right.", "quantities": [{"quantity": "the level above the valence band, in eV", "methods_and_checks": ["DFT, in supercells of 120 to 224 sites, with the screened hybrid HSE06, r²SCAN with 1/ε∞ of exact exchange (DD-r²SCAN), the middle-range hybrid HISS and plain r²SCAN. Each has its own band edges and its own curves, along the line between the two charges' minima. A small v is a vacancy. HSE06's levels passed their lab check, missing 55 measured ones, mostly in Si, Ge and GaN, by 0.13 eV on average (10% of the gap), while HISS's and r²SCAN's failed it. HSE06's differences within a host missed by 0.14 eV, nearly their own mean size, its only three in oxides were about 0.4 eV too shallow, and no gate oxide or silicon nitride was checked."], "members": [{"member": "(+1/0)", "note": "Its own record has further notes. ", "HSE06": 0.89, "HISS": 1.16, "r²SCAN": 0.43}, {"member": "(-2/-3)", "note": "Its own record has further notes. It's outside the gap in r²SCAN."}]}, {"quantity": "the mean of the two charges' relaxation energies, in eV"}]}